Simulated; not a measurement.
{"series": "Fe through sheets with a six-atom hole (one ring)", "what_changes": "the sheet", "about": "These values are gathered from the members' own records, and the series may have further members that aren't given here. A pair of members is compared in the methods that have both. The methods disagree on it if two put it in opposite orders, each by more than any stated margin, and it's otherwise too close to tell if one is within that margin. Signs are counted likewise. A percentage is null where the mean size is within the margin. Agreement between methods doesn't show that they're right.", "quantities": [{"quantity": "the barrier for one neutral atom to pass through, from where it lands on the upper face (0 where it falls into the opening; a low one can hide a deep trap, as it leaves out the energy to get away), in eV", "methods_and_checks": ["Plane-wave PAW DFT in our DFT code, on a neutral, free-standing sheet. r²SCAN+rVV10 (in TaS₂ and NbS₂, rev-vdW-DF2) relaxed the minima and paths, which the learned potential PET-MAD-S 1.6 proposed, and the other functionals are single points at its structures. The barriers are unchecked, as we found no measured one for a metal's passage through a known opening. Against related measurements, mostly on supported sheets or bulk crystals, r²SCAN+rVV10 missed two of our marks. Taking a top under the free atom's energy plus 0.3 eV as passable, it gave 4 of 5 reported outcomes (3 of them inferred with DFT's help), but not the only one that was blocked, Au at bilayer silica. For K on graphene it gave a binding 46% (0.46 eV) stronger, and a height just over 7% lower, than those on graphite, against marks of 25% and 7%. It met our marks on 6 bond lengths in graphene's holes (1.2% off on average; 4 are EXAFS fits of N-doped carbon powders) and on adatoms' sites and magnetism (5 of 6 right, but not Co's site). The search can miss a lower path or minimum. A second one, with other random starts and twice the effort, moved 5 of 58 random cases' barriers by over 0.1 eV: one down by 0.4 eV (53%), and four up by 8 to 14%. Another learned potential led DFT to a barrier over 0.1 eV lower in 2 of 27 (by 4 to 5%), and to such a deeper minimum in 1 of 28 (by 7% of its binding). Cells about twice as large moved 10 barriers by 0.05 eV on average (1.5% of their mean, but 45% of the smallest), and their binding energies by up to 7%, though the cases that depend most on the k-mesh weren't among them. In 4 cases VASP, on the same structures, differed by up to 0.02 eV in the barrier (at most 8%) and up to 0.13 eV in the binding energy (29% of that one)."], "members": [{"member": "graphene", "note": "From above the atom relaxes as far as it does from below, so no barrier was found on the way in. What holds it back is the depth of its minimum. In r²SCAN+rVV10 the opening holds the atom 5.5 eV more tightly than the perfect sheet does, so getting away costs more than passing.", "r²SCAN+rVV10": 0.0}, {"member": "monolayer h-BN", "note": "From above the atom relaxes as far as it does from below, so no barrier was found on the way in. What holds it back is the depth of its minimum. In r²SCAN+rVV10 the opening holds the atom 4.8 eV more tightly than the perfect sheet does, so getting away costs more than passing.", "r²SCAN+rVV10": 0.0}]}, {"quantity": "the atom's binding energy in the deepest minimum that was found at the opening with the sheet's atoms in their places, from the free atom (positive where it binds), in eV", "methods_and_checks": ["Plane-wave PAW DFT in our DFT code, on a neutral, free-standing sheet. r²SCAN+rVV10 (in TaS₂ and NbS₂, rev-vdW-DF2) relaxed the minima and paths, which the learned potential PET-MAD-S 1.6 proposed, and the other functionals are single points at its structures. The barriers are unchecked, as we found no measured one for a metal's passage through a known opening. Against related measurements, mostly on supported sheets or bulk crystals, r²SCAN+rVV10 missed two of our marks. Taking a top under the free atom's energy plus 0.3 eV as passable, it gave 4 of 5 reported outcomes (3 of them inferred with DFT's help), but not the only one that was blocked, Au at bilayer silica. For K on graphene it gave a binding 46% (0.46 eV) stronger, and a height just over 7% lower, than those on graphite, against marks of 25% and 7%. It met our marks on 6 bond lengths in graphene's holes (1.2% off on average; 4 are EXAFS fits of N-doped carbon powders) and on adatoms' sites and magnetism (5 of 6 right, but not Co's site). The search can miss a lower path or minimum. A second one, with other random starts and twice the effort, moved 5 of 58 random cases' barriers by over 0.1 eV: one down by 0.4 eV (53%), and four up by 8 to 14%. Another learned potential led DFT to a barrier over 0.1 eV lower in 2 of 27 (by 4 to 5%), and to such a deeper minimum in 1 of 28 (by 7% of its binding). Cells about twice as large moved 10 barriers by 0.05 eV on average (1.5% of their mean, but 45% of the smallest), and their binding energies by up to 7%, though the cases that depend most on the k-mesh weren't among them. In 4 cases VASP, on the same structures, differed by up to 0.02 eV in the barrier (at most 8%) and up to 0.13 eV in the binding energy (29% of that one)."], "members": [{"member": "graphene", "r²SCAN+rVV10": 6.18, "HSE06+rVV10": 5.85, "rev-vdW-DF2": 6.71, "RPBE": 6.14}, {"member": "monolayer h-BN", "r²SCAN+rVV10": 5.18, "HSE06+rVV10": 4.72, "rev-vdW-DF2": 4.99, "RPBE": 4.59}], "agreement": {"margin": 0.1, "all methods": {"on_each_member's_sign": {"agree": 2, "disagree": 0}, "on_each_pair's_order": {"agree": 1, "disagree": 0}}, "HSE06+rVV10 against r²SCAN+rVV10": {"on_each_member's_sign": {"agree": 2, "disagree": 0}, "on_each_pair's_order": {"agree": 1, "disagree": 0}, "mean_difference": -0.395, "mean_absolute_difference_as_percent_of_the_mean_size": 7.0, "mean_absolute_difference_in_changes_between_members_as_percent_of_their_mean_size": 13.0}, "rev-vdW-DF2 against r²SCAN+rVV10": {"on_each_member's_sign": {"agree": 2, "disagree": 0}, "on_each_pair's_order": {"agree": 1, "disagree": 0}, "mean_difference": 0.17, "mean_absolute_difference_as_percent_of_the_mean_size": 6.3, "mean_absolute_difference_in_changes_between_members_as_percent_of_their_mean_size": 72.0}, "RPBE against r²SCAN+rVV10": {"on_each_member's_sign": {"agree": 2, "disagree": 0}, "on_each_pair's_order": {"agree": 1, "disagree": 0}, "mean_difference": -0.315, "mean_absolute_difference_as_percent_of_the_mean_size": 5.5, "mean_absolute_difference_in_changes_between_members_as_percent_of_their_mean_size": 55.0}}}]}